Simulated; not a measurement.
{"formula": "Rb2ReBr5Cl", "space_group": "I4mm", "property": "effective masses", "method": {"name": "r²SCAN+rVV10 without spin–orbit coupling or phonons, as the bare bands' conductivity masses, averaged over each edge's carriers at 300 K", "program": "The DFT code and BoltzTraP2 26.3.1", "known_error": "We have no test on magnets, whose masses depend strongly on the functional."}, "notes": ["A carrier's mass is the harmonic mean over directions.", "The distance to the next band is the least at one k-point, among the states within 0.1 eV of the edge.", "The masses are averaged over magnetic domains.", "Spin–orbit coupling on its heavy atoms can change the masses markedly.", "The moments are held in their order, which a real crystal may have lost at 300 K. Another order, even of nearly the same energy, can halve or double a heavy mass.", "The remaining notes are on the crystal's structure and ground state.", "Without a U, the gap in r²SCAN+rVV10 of a compound with moments on an open d shell can be several times too narrow.", "With spin–orbit coupling a gap in r²SCAN+rVV10 is usually too narrow, so it needn't be nearer the real one than the gap without.", "The magnetic orders were compared without spin–orbit coupling, which is strong on Re, and can change which is lowest.", "r²SCAN+rVV10 can choose the wrong magnetic order, or give one to a crystal that really has none."], "values": {"electron_mass_mₑ": 1.7, "electron_masses_by_direction_mₑ": {"in the ab plane": 2.2, "along c": 1.2}, "electron_density_of_states_mass_mₑ": 2.6, "effective_density_of_conduction_states_at_300_K_per_cm3": 1e+20, "distance_to_the_next_conduction_band_of_its_spin_eV": 0.11, "hole_mass_mₑ": 1.9, "hole_masses_by_direction_mₑ": {"in the ab plane": 2.6, "along c": 1.3}, "hole_density_of_states_mass_mₑ": 3.0, "effective_density_of_valence_states_at_300_K_per_cm3": 1.3e+20, "distance_to_the_next_valence_band_of_its_spin_eV": 0.18}, "structure": {"cell": {"a": 7.329, "c": 10.286}, "sites": [["Rb", "4b", 0, 0.5, 0], ["Re", "2a", 0, 0, 0.2488], ["Br", "2a", 0, 0, 0.493], ["Br", "8c", 0.243, 0.243, 0.2499], ["Cl", "2a", 0, 0, 0.0188]], "relaxed_in": "r²SCAN+rVV10", "starting_structure": "a calculated one from the Alexandria database"}, "ground_state": {"method": "r²SCAN+rVV10", "program": "dft", "energy_above_hull_meV_per_atom": 3, "magnetic_order": "antiferromagnetic"}, "notes_on_the_results": {"notes": ["The magnetic cell is twice as large as the crystal's primitive cell. That folds the bands, so the next band can be the same one, brought from another wavevector."]}, "run_times": {"this_property": ["r²SCAN+rVV10 single point with band energies, 5 runs (18 atoms, 72 k-points, spin-polarised): from 34 s (bands at 26 k-points) to 2.2 min (bands at 320 k-points) on 16 vCPUs (AMD EPYC), summing to 8.2 min.", "BoltzTraP2, band interpolation and Boltzmann transport (18 atoms, 12 bands, 404 irreducible k-points): 5 s on 4 vCPUs (AMD EPYC).", "Together these used 2.2 vCPU-hours."]}}